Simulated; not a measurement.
{"formula": "AlPSe4", "space_group": "C2/c", "property": "electric field gradients and quadrupole couplings", "method": {"name": "r²SCAN+rVV10", "program": "dft", "known_error": "In our tests on 74 crystals, 83 quadrupole couplings of various elements lay typically 10% from the measured ones, and within 25% four times in five, though small ones can be far off."}, "notes": ["The gradients are for atoms at rest. Vzz is the tensor's principal value of largest size. A coupling is the size of eQVzz/h, for the isotope's tabulated quadrupole moment Q (Stone, IAEA, INDC(NDS)-0833, 2021). A site's number counts its element's sites in the structure's order.", "The remaining notes are on the crystal's structure and ground state.", "The gap in r²SCAN+rVV10 is typically 20 to 30% too narrow, by our tests."], "caution": "The crystal's structure or ground state is in some doubt; see the notes after the results.", "structure": {"cell": {"a": 11.157, "b": 5.969, "c": 11.223, "beta": 115.99}, "sites": [["Al", "4e", 0, 0.0608, 0.25], ["P", "4e", 0, 0.5603, 0.25], ["Se", "8f", 0.046, 0.2113, 0.9211], ["Se", "8f", 0.1722, 0.3333, 0.2953]], "relaxed_in": "r²SCAN+rVV10", "starting_structure": "a calculated one from the Open Quantum Materials Database"}, "values": {"sites": {"Al": {"Vzz_1e21_V_per_m2": -0.7, "asymmetry": 0.68, "Vzz_axis": "along b", "isotope": "27Al", "quadrupole_coupling_size_MHz": 2.46, "highest_NQR_line_MHz": 0.688}, "P": {"Vzz_1e21_V_per_m2": 0.59, "asymmetry": 0.28}, "Se1": {"Vzz_1e21_V_per_m2": 44.6, "asymmetry": 0.53}, "Se2": {"Vzz_1e21_V_per_m2": 44.5, "asymmetry": 0.56}}}, "ground_state": {"method": "r²SCAN+rVV10", "program": "dft", "energy_above_hull_meV_per_atom": 18, "magnetic_order": "none"}, "notes_on_the_results": {"notes": ["By Löwdin's projections, Al's p orbital along the axis of Vzz holds 0.52 electrons, and the two across it 0.56 each on average. These counts move charge from anions to cations, so they compare only between sites with like neighbours, and to about 0.03 electron. In our tests an imbalance of under 0.2 electron followed the gradient poorly.", "The remaining notes are on the crystal's structure and ground state.", "The crystal's relaxation began in space group P-1 with 12 atoms in the primitive cell, and ended within 0.03 Å of the higher symmetry of space group C2/c.", "The crystal lies 18 meV per atom above another structure of this formula, one built by analogy with a form of AlPS₄, in space group P-42c."]}, "run_times": {"this_property": ["r²SCAN+rVV10 single point with electric field gradients (12 atoms, 140 k-points): 19 s on 16 vCPUs (AMD EPYC).", "r²SCAN+rVV10 single point (12 atoms, 140 k-points): 24 s on 16 vCPUs (AMD EPYC).", "Together these used 11 vCPU-minutes."]}}